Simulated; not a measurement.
{"formula": "NaMgPSO3·9H2O", "space_group": "P2_1", "property": "orbital make-up of the electronic states", "method": {"name": "r²SCAN+rVV10, with Löwdin's projections of the states", "program": "our DFT code", "known_error": "In our tests on 61 crystals, our DFT code and VASP agreed within 0.05 eV on a centre and 1 point on a share nine times in ten, but another choice of orbitals often changes a share by 10 to 60% of itself, and typically moves a centre by 0.1 eV, or by 0.3 for an early metal's d and 0.7 for a metal's p."}, "notes": ["Our DFT code projects the states on free atoms' orbitals, made orthogonal by Löwdin's method, and our own script averages over energy, so counts and shares are approximate.", "A shell's centre is the mean energy of the middle 80% of its filled states, over all its element's atoms, and its marks are the means around their 10% and 90% points. Its count includes its share of the bonds, so a formally empty shell has one too.", "What a shell has below the lowest energy that is counted, as in the 2s bands of N, O and F, is left out, so its count can be short.", "Energies are from the valence-band top, and states are counted down to −12 eV. A shell may have gaps between its marks, so its centre is a mean and needn't be a level. Weight in a distant band can pull a mark far out, and the centre too.", "The shares of the highest filled and the lowest empty state are means over any states that are degenerate with them. Those within 0.3 eV can differ, since a flatter band nearby can outweigh that state.", "The remaining notes are on the crystal's structure and ground state.", "The gap in r²SCAN+rVV10 is typically 20 to 30% too narrow, by our tests."], "caution": "Some of these results are doubtful; see the notes after them.", "structure": {"cell": {"a": 6.226, "b": 12.155, "c": 8.657, "beta": 110.64}, "sites": [["Na", "2a", 0.0459, -0.0001, 0.1115], ["Mg", "2a", 0.3638, 0.5607, 0.7356], ["H", "2a", 0.0112, 0.779, 0.1752], ["H", "2a", 0.0078, 0.0339, 0.7625], ["H", "2a", 0.043, 0.9868, 0.4749], ["H", "2a", 0.0653, 0.708, 0.7942], ["H", "2a", 0.0761, 0.3831, 0.6337], ["H", "2a", 0.1262, 0.6888, 0.4689], ["H", "2a", 0.1385, 0.3655, 0.2461], ["H", "2a", 0.2208, 0.7846, 0.1184], ["H", "2a", 0.2464, 0.5347, 0.2412], ["H", "2a", 0.2609, 0.2882, 0.4028], ["H", "2a", 0.283, 0.6832, 0.952], ["H", "2a", 0.2807, 0.2062, 0.1791], ["H", "2a", 0.3625, 0.1827, 0.0306], ["H", "2a", 0.3846, 0.6928, 0.4875], ["H", "2a", 0.4106, 0.9958, 0.4554], ["H", "2a", 0.4503, 0.3741, 0.9297], ["H", "2a", 0.458, 0.8895, 0.3692], ["H", "2a", 0.4976, 0.9771, 0.9496], ["P", "2a", 0.346, 0.2075, 0.7115], ["O", "2a", 0.0742, 0.4649, 0.6298], ["O", "2a", 0.0651, 0.8114, 0.0918], ["O", "2a", 0.0935, 0.5049, 0.1833], ["O", "2a", 0.0983, 0.248, 0.6672], ["O", "2a", 0.1644, 0.2889, 0.2848], ["O", "2a", 0.1785, 0.6503, 0.8494], ["O", "2a", 0.2777, 0.6571, 0.5338], ["O", "2a", 0.3403, 0.1472, 0.126], ["O", "2a", 0.4237, 0.454, 0.9358], ["O", "2a", 0.4215, 0.9693, 0.3513], ["O", "2a", 0.4549, 0.2604, 0.5952], ["O", "2a", 0.4869, 0.2391, 0.8918], ["S", "2a", 0.3486, 0.0387, 0.6908]], "relaxed_in": "r²SCAN+rVV10", "starting_structure": "a calculated one from the Materials Cloud three-dimensional crystals database, as copied in the data set Massive Atomic Diversity"}, "values": {"filled_shells": {"H 1s": {"electrons_per_atom": 0.4, "centre_eV": -7.29, "lower_mark_eV": -8.3, "upper_mark_eV": -4.3}, "P 3p": {"electrons_per_atom": 1.2, "centre_eV": -4.64, "lower_mark_eV": -6.6, "upper_mark_eV": -2.9}, "O 2p": {"electrons_per_atom": 5.1, "centre_eV": -3.93, "lower_mark_eV": -7.8, "upper_mark_eV": -1.4}, "S 3p": {"electrons_per_atom": 4.8, "centre_eV": -0.88, "lower_mark_eV": -4.3, "upper_mark_eV": -0.1}}, "shares_within_0.3_eV_of_the_valence_band_top_percent": {"S 3p": 70, "O 2p": 25, "H 1s": 3, "the rest": 1}, "shares_within_0.3_eV_of_the_conduction_band_bottom_percent": {"H 1s": 39, "O 2p": 2, "S 3p": 1, "the rest": 57}, "shares_of_the_highest_filled_state_percent": {"S 3p": 73, "O 2p": 25, "H 1s": 1, "the rest": 1}, "shares_of_the_lowest_empty_state_percent": {"H 1s": 39, "O 2p": 1, "S 3p": 1, "the rest": 59}}, "ground_state": {"method": "r²SCAN+rVV10", "program": "our DFT code", "energy_above_hull_meV_per_atom": 3, "magnetic_order": "none"}, "notes_on_the_results": {"notes": ["The rest of the states lies in shells that aren't named, such as most elements' outer s, or in no orbital, as between the atoms. At the conduction-band bottom it is so large that the named shells are a poor description. Most metals' empty p shells aren't projected on, so their neighbours' counts and shares take in part of that weight."]}, "run_times": {"this_property": ["Our DFT code, r²SCAN+rVV10 single point with density of states (68 atoms, 45 k-points, 350-point k-mesh for the density of states): 3.5 min on 16 vCPUs (AMD EPYC)."]}}